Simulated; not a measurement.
{"formula": "AgAlSeS", "space_group": "Cc", "property": "infrared spectrum", "method": {"name": "r²SCAN, from the harmonic vibrations at Γ and the Born charges", "program": "dft", "known_error": "In our tests of r²SCAN on 200 measured infrared and Raman lines of 41 crystals, half of the frequencies were within 1.6% and nine in ten within 7%, soft ones worst, but no intensity was compared with a measurement."}, "notes": ["By symmetry, the optical modes are 10A′ + 11A″, seen in both Raman and infrared spectra.", "The lines are at their harmonic, transverse frequencies. Stability away from Γ wasn't calculated. Only some are described one by one, mostly the strongest. Intensities are areas, averaged over directions and for a mole of the formula as it's written. A relative one has the largest as 100. Brackets give the direction of the field that is absorbed. Only the main shares of the kinetic energy are given. A line with no motion named may still stretch bonds.", "The remaining notes are on the crystal's structure and ground state.", "r²SCAN puts Cu's and Ag's filled d levels too high, so such a compound's gap is typically 0.6 to 1.1 eV too narrow, and can close."], "values": {"infrared_active_lines": 21, "strongest_line_cm-1": 434, "its_intensity_km_per_mol": 365, "total_intensity_km_per_mol": 1284, "highest_polar_longitudinal_frequency_cm-1": 478, "lines": [{"frequency_cm-1": 32, "symmetry": "A″ (∥ b)", "relative_intensity": 0, "raman_active": true, "kinetic_energy": "Ag 75%, Se 17%"}, {"frequency_cm-1": 152, "symmetry": "A′ (⊥ b)", "relative_intensity": 4, "raman_active": true, "kinetic_energy": "Se 73%, Ag 18%"}, {"frequency_cm-1": 219, "symmetry": "A′ (⊥ b)", "relative_intensity": 14, "raman_active": true, "kinetic_energy": "S 83%"}, {"frequency_cm-1": 281, "symmetry": "A″ (∥ b)", "relative_intensity": 7, "raman_active": true, "kinetic_energy": "Se 39%, S 32%, Al 29%", "motion": "stretches Al–Se"}, {"frequency_cm-1": 341, "symmetry": "A′ (⊥ b)", "relative_intensity": 67, "raman_active": true, "kinetic_energy": "Al 73%, Se 27%", "motion": "stretches Al–Se"}, {"frequency_cm-1": 362, "symmetry": "A″ (∥ b)", "relative_intensity": 12, "raman_active": true, "kinetic_energy": "Al 90%", "motion": "stretches Al–Se"}, {"frequency_cm-1": 397, "symmetry": "A′ (⊥ b)", "relative_intensity": 40, "raman_active": true, "kinetic_energy": "Al 74%, S 23%", "motion": "stretches Al–S and Al–Se"}, {"frequency_cm-1": 413, "symmetry": "A″ (∥ b)", "relative_intensity": 63, "raman_active": true, "kinetic_energy": "S 57%, Al 42%", "motion": "stretches Al–S"}, {"frequency_cm-1": 415, "symmetry": "A″ (∥ b)", "relative_intensity": 28, "raman_active": true, "kinetic_energy": "Al 72%, S 28%", "motion": "stretches Al–S"}, {"frequency_cm-1": 434, "symmetry": "A′ (⊥ b)", "relative_intensity": 100, "raman_active": true, "kinetic_energy": "S 53%, Al 47%", "motion": "stretches Al–S"}], "all_absorbing_lines_cm-1": [32, 35, 55, 67, 101, 103, 152, 152, 159, 167, 219, 224, 225, 243, 281, 341, 362, 397, 413, 415, 434], "their_relative_intensities": [0, 0, 0, 0, 2, 3, 2, 4, 1, 4, 14, 3, 0, 1, 7, 67, 12, 40, 63, 28, 100]}, "structure": {"cell": {"a": 8.291, "b": 8.303, "c": 6.678, "beta": 127.37}, "sites": [["Ag", "4a", 0, 0.1411, 0], ["Al", "4a", 0.0155, 0.3801, 0.5005], ["Se", "4a", 0.1541, 0.1401, 0.7466], ["S", "4a", 0.1167, 0.4012, 0.2538]], "relaxed_in": "r²SCAN", "starting_structure": "a calculated one, made by putting other elements into a structure from the Materials Project or the Crystallography Open Database and relaxing it with the learned potential PET-OMat"}, "ground_state": {"method": "r²SCAN", "program": "dft", "energy_above_hull_meV_per_atom": 4, "magnetic_order": "none"}, "notes_on_the_results": {"notes": ["The Born charges, as means over directions and each element's atoms, are 1.08 for Ag, 2.62 for Al, −1.74 for Se and −1.96 for S."]}, "run_times": {"this_property": ["r²SCAN DFPT Γ-point phonons, permittivity and Born charges with their ground state (8 atoms, 80 k-points, 288-point k-mesh for the field's response in a reduced basis): 3.1 min on 16 vCPUs (AMD EPYC)."]}}